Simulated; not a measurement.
{"formula": "Cu3(PO4)2", "space_group": "P-1", "property": "relaxed structure and formation energy", "method": {"name": "r²SCAN", "program": "dft", "known_error": "On oxides and halides in our tests, it missed measured formation enthalpies by 0.07 eV per atom and volumes by 1% on average. Its competing phases and elements may have used any of our builds. Put on one zero, their energies agreed within 0.13 meV per atom in nine of ten, but about one magnetic run in fifty ended in another state."}, "notes": ["A learned potential took the relaxation's first steps, and DFT finished it. No distortion of lower symmetry was looked for, except any that an order of spins or orbitals brings, so the crystal may be unstable against one.", "The hull is built from a list of measured and predicted phases of these elements, in the same method. Most of those were relaxed by a learned potential and then loosely by DFT, which in a few left the potential's cell as it was.", "In our tests the cohesive energies of 22 transition metals missed by 0.4 eV per atom on average, and a compound carries its elements' errors in proportion.", "A label such as Cu1 counts that element's sites, in the structure's order.", "The formation energy is relative to fcc Cu, black P (measured enthalpies usually start from red P or else from white P, which lies higher) and O₂ molecules.", "Its gap is called direct or indirect in the zone of the magnetic cell, which is twice as large as the crystal's primitive cell and folds its bands.", "r²SCAN can choose the wrong magnetic order, or give one to a crystal that really has none."], "caution": "Some of these results are doubtful; see the notes after them.", "values": {"formation_energy_eV_per_atom": -1.668, "energy_above_hull_meV_per_atom": 0, "cohesive_energy_eV_per_atom": 4.84, "band_gap_eV": 1.24, "gap_is_direct": false, "least_direct_gap_eV": 1.28, "density_g_per_cm3": 4.44, "volume_Å3_per_atom": 10.95, "magnetic_order": "antiferromagnetic", "kind_of_order_is_decided_in_this_method": true, "net_moment_μB_per_formula_unit": 0.0, "dimensions_of_bonding": 3, "is_polar": false, "nearest_neighbours_Å": {"P–O": 1.51, "Cu–O": 1.91}, "neighbours": {"Cu1": "4 O (2 at 1.91 and 2 at 1.97 Å) [CuO₄ square]", "Cu2": "5 O (3 at 1.94, 1 at 2.01 and 1 at 2.39 Å)", "P": "4 O (1 at 1.51, 1 at 1.53 and 2 at 1.57 Å)", "O1": "1 P at 1.51 Å and 1 Cu at 1.94 Å (P–O–Cu 124°)", "O2 and O4": "1 P at 1.57 Å and 2 Cu at 1.91 to 2.01 Å", "O3": "1 P at 1.53 Å and 2 Cu at 1.97 and 2.39 Å"}, "shortest_distances_of_other_pairs_Å": {"Cu–Cu": 3.0}, "lowest_mixture_of_other_formulas": [{"formula": "Cu4O(PO4)2", "space_group": "Pnma", "share_of_atoms": 0.577, "formation_energy_eV_per_atom": -1.539, "structure_is_from": "the Materials Project"}, {"formula": "Cu2P2O7", "space_group": "C2/c", "share_of_atoms": 0.423, "formation_energy_eV_per_atom": -1.811, "structure_is_from": "the Materials Project"}], "energy_above_that_mixture_meV_per_atom": -13}, "measured": ["Measured: formation enthalpy -2231.4 kJ/mol (298 K).", "Measured: volume 10.82 Å³/atom (diffraction)."], "structure": {"cell": {"a": 4.843, "b": 5.359, "c": 6.175, "alpha": 72.95, "beta": 87.23, "gamma": 68.59}, "sites": [["Cu", "1a", 0, 0, 0], ["Cu", "2i", 0.273, 0.2192, 0.3182], ["P", "2i", 0.3589, 0.3445, 0.7802], ["O", "2i", 0.154, 0.6397, 0.6573], ["O", "2i", 0.2276, 0.2242, 0.0064], ["O", "2i", 0.332, 0.6607, 0.168], ["O", "2i", 0.3757, 0.1413, 0.6378]], "relaxed_in": "r²SCAN", "before_relaxation": {"source": "a calculated one from the Materials Project", "space_group": "P-1", "cell": {"a": 4.843, "b": 5.316, "c": 6.17, "alpha": 72.57, "beta": 87.14, "gamma": 68.74}, "sites": [["Cu", "1a", 0, 0, 0], ["Cu", "2i", 0.2719, 0.2169, 0.3194], ["P", "2i", 0.3593, 0.3483, 0.7794], ["O", "2i", 0.1549, 0.6457, 0.6559], ["O", "2i", 0.2285, 0.2264, 0.0056], ["O", "2i", 0.3319, 0.6569, 0.1695], ["O", "2i", 0.3762, 0.1441, 0.638]]}}, "notes_on_the_results": {"notes": ["Through its 4 O, Cu1 shares corners with 4 Cu (Cu–O–Cu 108 to 121°) and 4 P. Through its 5 O, Cu2 shares an edge with 1 Cu, and corners with 2 Cu (Cu–O–Cu 108 to 121°) and 5 P. Through its 4 O, P shares corners with 7 Cu.", "Another structure of this formula, one built by analogy with a form of Cu₃As₂O₈, in space group P2_1/c, lies 7 meV per atom above the crystal.", "The relaxed crystal is itself among the listed phases, one from the Materials Project, and the Materials Project or the COD lists a sample in its space group.", "Without a U, the gap in r²SCAN of a compound with moments on an open d shell can be several times too narrow."]}, "run_times": {"relaxation_and_ground_state": ["r²SCAN single point, 2 runs (13 atoms): 11 s (120 k-points, light settings) and 15 s (75 k-points, spin-polarised) on 4 vCPUs (AMD EPYC).", "r²SCAN single point, 26 runs (spin-polarised): from 6 s (13 atoms, 120 k-points, light settings) to 23 s (26 atoms, 168 k-points) on 16 vCPUs, summing to 5.1 min.", "r²SCAN relaxation, 2 runs (spin-polarised): 16 s (26 atoms, 40 k-points, 5 steps) and 18 s (13 atoms, 140 k-points, 7 steps) on 16 vCPUs.", "r²SCAN single point with band energies, 3 runs (26 atoms, 168 k-points, spin-polarised): from 22 s (bands at 30 k-points) to 49 s (bands at 159 k-points) on 16 vCPUs, summing to 1.9 min.", "Together these used 2.1 vCPU-hours."]}}